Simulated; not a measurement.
{"formula": "Ba4TeS3", "space_group": "Cmmm", "property": "phonon spectrum", "method": {"name": "harmonic phonons by finite displacements in r²SCAN+rVV10", "program": "The DFT code for the forces and phonopy 4.13 for the interpolation, with our own scripts for the force constants and sums", "known_error": "In our tests of r²SCAN on insulators without moments, the highest optical frequency at Γ, without any longitudinal shift, was typically 1.3% from the measured one (91 crystals) and the entropy at 298 K 1.2% (62), with nine in ten within about 6 and 4%, but one soft polar mode was 30% too low."}, "notes": ["The force constants are from frozen waves at 6 distinct wavevectors, on a superlattice that is at least 9 Å across.", "The LO–TO splitting is from Born charges and ε∞ found by perturbation theory with r²SCAN.", "The optical frequencies at Γ are without the shift of the longitudinal modes.", "On a superlattice under 10 Å across the displacements may be off by 5% or more, since it has few of the long waves on which they rest.", "The sums over the modes are given whether or not the crystal survives to each temperature, and leave out anharmonicity and thermal expansion.", "An instability between the calculated wavevectors could be missed, as could a weak one to a uniform strain.", "The Debye temperature is that of a Debye spectrum with the same mean frequency, and can lie far from the usual one, which rests on the sound waves.", "The dispersion's lines are in the reciprocal axes of the conventional cell, and run from Γ up to the wave that doubles the primitive cell. A point with * is interpolated, which is least sure for the lowest branches, and can make a real mode imaginary. At ζ = 0 the longitudinal modes have their shift for that direction. On a superlattice under 10 Å across, a low mode with * can be off by half or more, as one was in our test of HfVGe.", "Wavevectors q are in the reciprocal axes of the conventional cell. After ≡ comes the shortest equivalent one.", "The values leave out spin–orbit coupling.", "The remaining notes are on the crystal's structure and ground state.", "The gap in r²SCAN+rVV10 is typically 20 to 30% too narrow, by our tests.", "With spin–orbit coupling a gap in r²SCAN+rVV10 is usually too narrow, so it needn't be nearer the real one than the gap without."], "values": {"has_imaginary_modes": false, "highest_frequency_cm-1": 238, "optical_frequencies_at_gamma_cm-1": [54, 55, 55, 60, 81, 87, 91, 110, 120, 120, 123, 130, 130, 138, 141, 147, 156, 169, 175, 199, 208], "highest_longitudinal_frequency_at_gamma_cm-1": 238, "frequencies_at_zone_boundary_cm-1": {"q = (1, 0, 0) ≡ (0, 1, 0)": [38, 39, 41, 43, 60, 61, 62, 85, 86, 102, 102, 110, 118, 125, 128, 131, 133, 142, 146, 175, 193, 200, 201, 210], "q = (1/2, 1/2, 0)": [48, 49, 50, 51, 59, 66, 73, 76, 83, 86, 94, 107, 112, 122, 133, 139, 140, 151, 162, 162, 175, 201, 201, 236], "q = (1, 0, 1/2)": [52, 55, 55, 56, 57, 59, 85, 85, 88, 90, 121, 121, 122, 124, 132, 138, 147, 148, 149, 158, 167, 176, 206, 210], "q = (1/2, 1/2, 1/2)": [58, 60, 60, 66, 67, 71, 84, 88, 88, 102, 104, 110, 120, 121, 134, 147, 149, 150, 154, 162, 176, 177, 198, 208], "q = (0, 0, 1/2)": [58, 60, 61, 68, 71, 76, 80, 82, 87, 102, 104, 119, 121, 122, 128, 141, 146, 152, 152, 164, 175, 184, 204, 205]}, "dispersion_cm-1": {"(ζ, 0, 0)": {"ζ = 0": [0, 0, 0, 55, 55, 55, 60, 81, 87, 91, 110, 120, 122, 123, 130, 138, 141, 147, 152, 169, 175, 182, 208, 238], "ζ = 1/4*": [16, 26, 35, 55, 57, 58, 66, 80, 82, 88, 112, 114, 118, 122, 133, 135, 142, 145, 156, 167, 175, 189, 209, 237], "ζ = 1/2*": [32, 47, 53, 55, 58, 64, 76, 76, 78, 91, 98, 109, 112, 122, 133, 139, 140, 144, 160, 167, 175, 201, 208, 230], "ζ = 3/4*": [46, 46, 47, 49, 52, 58, 71, 82, 86, 92, 104, 108, 111, 123, 130, 135, 142, 144, 146, 175, 180, 203, 208, 216], "ζ = 1": [38, 39, 41, 43, 60, 61, 62, 85, 86, 102, 102, 110, 118, 125, 128, 131, 133, 142, 146, 175, 193, 200, 201, 210]}, "(0, ζ, 0)": {"ζ = 0": [0, 0, 0, 54, 55, 55, 60, 87, 87, 91, 110, 120, 120, 123, 130, 130, 138, 147, 156, 166, 175, 199, 201, 237], "ζ = 1/4*": [12, 12, 29, 52, 54, 57, 60, 83, 87, 96, 110, 118, 121, 122, 130, 131, 136, 147, 155, 168, 175, 198, 202, 234], "ζ = 1/2*": [23, 24, 50, 51, 54, 59, 61, 75, 86, 102, 110, 112, 119, 122, 131, 132, 133, 147, 150, 175, 175, 195, 205, 227], "ζ = 3/4*": [32, 33, 45, 47, 61, 61, 64, 76, 86, 104, 105, 110, 118, 123, 130, 131, 133, 145, 147, 175, 187, 193, 207, 216], "ζ = 1": [38, 39, 41, 43, 60, 61, 62, 85, 86, 102, 102, 110, 118, 125, 128, 131, 133, 142, 146, 175, 193, 200, 201, 210]}, "(0, 0, ζ)": {"ζ = 0": [0, 0, 0, 54, 55, 56, 60, 81, 87, 91, 112, 120, 120, 123, 130, 138, 141, 147, 156, 158, 169, 199, 208, 233], "ζ = 1/8*": [18, 26, 37, 56, 56, 64, 66, 80, 87, 90, 113, 117, 121, 122, 132, 136, 141, 148, 157, 163, 168, 195, 204, 231], "ζ = 1/4*": [35, 46, 59, 62, 66, 71, 77, 78, 87, 96, 106, 112, 121, 122, 132, 138, 141, 151, 159, 164, 175, 187, 193, 226], "ζ = 3/8*": [49, 56, 66, 68, 69, 70, 79, 87, 92, 94, 107, 111, 121, 122, 130, 141, 144, 152, 156, 162, 179, 186, 190, 217], "ζ = 1/2": [58, 60, 61, 68, 71, 76, 80, 82, 87, 102, 104, 119, 121, 122, 128, 141, 146, 152, 152, 164, 175, 184, 204, 205]}}, "density_of_states": {"bin_width_cm-1": 20, "percent_of_modes": [0, 2, 14, 14, 12, 11, 12, 15, 8, 5, 6, 1]}, "mean_frequency_cm-1": 117, "mean_frequency_by_element_cm-1": {"Ba": 86, "Te": 96, "S": 164}, "debye_temperature_of_the_mean_frequency_K": 224, "widest_gap_cm-1": 0, "zero_point_energy_meV_per_atom": 21.7, "vibrational_free_energy_meV_per_atom": {"50 K": 21, "100 K": 14, "200 K": -13, "298 K": -51, "600 K": -213, "1000 K": -487}, "vibrational_entropy_J_per_K_mol_atoms": {"50 K": 6.7, "100 K": 17.6, "200 K": 32.7, "298 K": 42.2, "600 K": 59.4, "1000 K": 72.0}, "isochoric_heat_capacity_J_per_K_mol_atoms": {"50 K": 11.6, "100 K": 19.5, "200 K": 23.3, "298 K": 24.2, "600 K": 24.8, "1000 K": 24.9}, "isochoric_specific_heat_at_298_K_J_per_g_K": 0.25, "mean_on_site_force_constant_N_per_m": {"Ba": 69, "Te": 78, "S": 53}, "rms_displacement_along_one_axis_at_298_K_Å": {"Ba": 0.106, "Te": 0.101, "S": 0.11}, "rms_displacement_along_one_axis_at_0_K_Å": {"Ba": 0.041, "Te": 0.04, "S": 0.059}, "rms_displacement_by_axis_at_298_K_Å": {"Ba": {"a": 0.105, "b": 0.109, "c": 0.104}, "Te": {"a": 0.099, "b": 0.102, "c": 0.102}, "S": {"a": 0.11, "b": 0.112, "c": 0.108}}}, "structure": {"cell": {"a": 9.276, "b": 13.112, "c": 4.629}, "sites": [["Ba", "4g", 0.2345, 0, 0], ["Ba", "4j", 0, 0.2426, 0.5], ["Te", "2c", 0.5, 0, 0.5], ["S", "2d", 0, 0, 0.5], ["S", "4e", 0.25, 0.25, 0]], "relaxed_in": "r²SCAN+rVV10", "starting_structure": "a calculated one from the Alexandria database"}, "ground_state": {"method": "r²SCAN+rVV10", "program": "dft", "energy_above_hull_meV_per_atom": 41, "magnetic_order": "none"}, "notes_on_the_results": {"notes": ["The zone's boundary is listed only where a wave doubles the cell. The softest mode there has 60% of its kinetic energy on Ba and 34% on Te, and moves the atoms mostly along c. Te moves furthest.", "The spectrum has no gap wider than 6 cm⁻¹."]}, "run_times": {"this_property": ["r²SCAN+rVV10 single point (8 atoms, 96 k-points): 13 s on 4 vCPUs (AMD EPYC).", "r²SCAN+rVV10 single point, 41 runs: from 7 s (8 atoms, 96 k-points) to 18 s (16 atoms, 48 k-points) on 16 vCPUs (AMD EPYC), summing to 9.1 min.", "r²SCAN DFPT permittivity and Born charges with their ground state (8 atoms, 54 k-points, further k-points of its own for the field's response): 19 s on 16 vCPUs (AMD EPYC).", "phonopy, phonon spectrum and thermal properties from given force constants (8 atoms): 2 s on 4 vCPUs (AMD EPYC).", "phonopy, phonon density of states from given force constants (8 atoms): 1 s on 4 vCPUs (AMD EPYC).", "phonopy, phonon dispersion from given force constants (8 atoms): 1 s on 4 vCPUs (AMD EPYC).", "Together these used 2.5 vCPU-hours."]}}